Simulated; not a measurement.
{"formula": "HfS2", "space_group": "Fd-3m", "property": "point defect", "of": {"defect": "N on S's site"}, "method": {"name": "HSE06 supercell at one k-point, with the atoms held where r²SCAN left them after a search in PBEsol, and corrected for its size", "program": "VASP 6.6.1, with our DFT code for the band gap and the permittivities, and pydefect 0.10.1 for the correction"}, "notes": ["Only the nearest neighbours are listed, so longer bonds may be left out."], "caution": "Some of these results are doubtful; see the notes after them.", "values": {"host_band_gap_eV": 1.43, "stable_charges": null, "transition_levels": [{"charges": "+2/-1", "above_valence_band_eV": null, "below_conduction_band_eV": null}]}, "structure": {"origin_choice": 2, "cell": {"a": 10.359}, "sites": [["Hf", "16c", 0, 0, 0], ["S", "32e", 0.246, 0.246, 0.246]], "relaxed_in": "r²SCAN", "starting_structure": "a calculated one from the Alexandria database"}, "ground_state": {"method": "r²SCAN", "program": "our DFT code", "energy_above_hull_meV_per_atom": 9, "magnetic_order": "none"}, "notes_on_the_results": {"notes": ["Charges from +3 to −1 were calculated, in a supercell of 48 atoms whose images lie 10.4 Å apart. There, at one mean-value k-point, away from Γ, VASP relaxed 14 defect structures with PBEsol, and then, with r²SCAN, the best at each charge that the defect held. A relaxation stops, often at its first step in the second functional, once it is predicted to gain under 4 meV more in the first or 8 meV in the second, and that gain is counted. One that runs out of steps may have up to 50 meV left. The size correction (after Kumagai and Oba) uses a static permittivity of 34.", "VASP then ran HSE06 on three of the defect's structures and on the perfect cell, with the atoms held. Those are the states that were stable in r²SCAN or might become so, and the hybrid hasn't tested any other charge. The valence-band top is the perfect cell's highest level, moved by r²SCAN's step from its k-point to the true top, and the gap of 1.4 eV is HSE06's by our DFT code. These values leave out spin–orbit coupling, which narrows the ground state's gap by 0.05 eV.", "The study in r²SCAN has these doubts. The closed shell at a charge of +1 came out unstable beside a stable open one, from whose structure it wasn't started. So a lower form or spin of it may have been missed, and its energy and levels aren't settled. The hybrid ran only on its structures, so a level beside a charge of +1 isn't settled here either.", "As the Fermi level rises through the gap, the defect's charge seems to go from +2 to −1. (+2/−1) isn't settled, and came out 0.30 eV above the valence-band top and 1.14 eV below the conduction-band bottom. It takes more than one electron at once (negative U), and there the charge +1 lies 0.19 eV higher and 0 lies 0.29 eV higher by a hydrogen-like estimate.", "Counting from the valence-band top, the study from r²SCAN's energies, in the same gap, has (+2/−1) at 0.21 eV. Not all of that study's levels are settled.", "At a charge of −1, it has 3 Hf at 2.05 Å, where S had 3 Hf at 2.55 Å, and lies 0.6 Å off the site. At a charge of +2, with one unpaired electron and 56% of the atoms' spin on one N, it has 1 S at 1.70 Å and 2 Hf at 2.10 Å, where S had 3 Hf at 2.55 Å (of which 1 Hf is now 3.64 Å away), and lies 1.9 Å off the site.", "That near the valence-band top, and at so high a charge, (+2/−1) may not lie in the gap at all, given the error of the correction for the cell's size.", "The remaining notes are on the crystal's structure and ground state.", "The crystal lies 9 meV per atom above another structure of this formula, one from the Materials Project in space group P-3m1.", "At its size, the gap in r²SCAN is typically 20 to 40% too narrow, by our tests, and can be under half the real one."], "on_the_method": {"known_error": "Only two deep acceptors' levels were checked, which were 0.06 and 0.13 eV deeper than measured."}}, "run_times": {"this_property": ["Our DFT code, HSE06 single point (12 atoms, 4×4×4 k-mesh): 33 s on 16 vCPUs (AMD EPYC).", "Our DFT code, r²SCAN single point with band energies (12 atoms, 4×4×4 k-mesh, bands at 4 k-points): 11 s on 4 vCPUs (AMD EPYC).", "Our DFT code, r²SCAN DFPT Γ-point phonons, permittivity and Born charges with their ground state (12 atoms, 5×5×5 k-mesh, further k-points of its own for the field's response): 56 s on 16 vCPUs (AMD EPYC).", "pydefect, finite-size charge corrections, 23 runs: 2 to 4 s each on 4 vCPUs, summing to 60 s.", "Its runs, timed or not, include those on the perfect crystal, and the semilocal search for the defect's structures."]}}